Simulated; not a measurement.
{"formula": "Ba3CaAg4", "space_group": "P4/mmm", "property": "plasma frequency and Fermi velocity", "method": {"name": "r²SCAN", "program": "The DFT code and BoltzTraP2 26.3.1", "known_error": "In our tests on 28 metals, its plasma frequencies missed the measured ones by 13% in the median and were mostly too high, most of all in the magnets Fe and FeSn, at 1.7 and 2.6 times the measured."}, "notes": ["BoltzTraP2 interpolated the bands from 1309 irreducible k-points. The sums over the Fermi surface are at 300 K, without spin–orbit coupling. The plasma frequency is Drude's, unscreened. All electrons are taken to have one mean free path λ, which isn't calculated. Correlations that make electrons heavier are left out."], "values": {"plasma_frequency_eV": 3.91, "rms_fermi_velocity_1e5_m_per_s": 4.82, "resistivity_times_mean_free_path_1e-16_ohm_m2": 16.8, "lowest_plasma_frequency_eV": 3.87, "highest_plasma_frequency_eV": 3.99, "resistivity_times_mean_free_path_along_best_axis_1e-16_ohm_m2": 16.4, "resistivity_times_mean_free_path_along_worst_axis_1e-16_ohm_m2": 17.7}, "structure": {"cell": {"a": 3.987, "c": 15.903}, "sites": [["Ba", "1a", 0, 0, 0], ["Ba", "2g", 0, 0, 0.2614], ["Ca", "1b", 0, 0, 0.5], ["Ag", "2h", 0.5, 0.5, 0.1304], ["Ag", "2h", 0.5, 0.5, 0.4056]], "relaxed_in": "r²SCAN", "starting_structure": "a calculated one from the Alexandria database"}, "ground_state": {"method": "r²SCAN", "program": "dft", "energy_above_hull_meV_per_atom": 40, "magnetic_order": "none"}, "notes_on_the_results": {"notes": ["The plasma frequency is 3.87 eV in the ab plane and 3.99 along c, with a root mean square of 3.91. On their own k-mesh, these sums have 0.80 states per eV and atom at the Fermi level.", "The resistivity times λ is 16.4 × 10⁻¹⁶ Ω m² in the ab plane and 17.7 along c, with a harmonic mean of 16.8."]}, "run_times": {"this_property": ["r²SCAN single point with band energies (8 atoms, 196 k-points, bands at 40 k-points): 23 s on 4 vCPUs (AMD EPYC).", "r²SCAN single point with band energies, 9 runs (8 atoms, 196 k-points): from 10 s (bands at 207 k-points) to 19 s (bands at 655 k-points) on 16 vCPUs (AMD EPYC), summing to 2.3 min.", "BoltzTraP2, band interpolation and Boltzmann transport, 5 runs (8 atoms, 7 bands): from 6 s (40 irreducible k-points) to 15 s (1,309 irreducible k-points) on 4 vCPUs (AMD EPYC), summing to 44 s.", "Together these used 41 vCPU-minutes."]}}